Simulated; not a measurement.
{"formula": "ZnSe", "space_group": "F-43m", "property": "phonon-limited carrier mobility", "of": {"carriers": "electrons"}, "method": {"name": "Iterated Boltzmann equation with all phonons and electron–phonon matrix elements in PBEsol at the structure given, dipoles and quadrupoles included, on bands that our own script fitted to HSE06's, without spin–orbit coupling", "program": "ABINIT 10.8.3, and our DFT code for HSE06's bands", "known_error": "It leaves out defects, dopants and two-phonon scattering, and in our tests on ten mobilities it gave 0.7 to 3.2 times the measured value, and typically 1.7 times."}, "notes": ["The remaining notes are on the crystal's structure and ground state.", "The gap in r²SCAN is typically 20 to 30% too narrow, by our tests."], "caution": "Some of these results are doubtful; see the notes after them.", "structure": {"cell": {"a": 5.666}, "sites": [["Zn", "4a", 0, 0, 0], ["Se", "4c", 0.25, 0.25, 0.25]], "relaxed_in": "r²SCAN", "starting_structure": "a measured one from the Crystallography Open Database"}, "values": {"drift_mobility_300K_cm2_per_V_s": 740, "weighted_mobility_300K_cm2_per_V_s": 37, "diffusion_coefficient_300K_cm2_per_s": 19, "momentum_relaxation_time_300K_fs": 60, "acoustic_branches_share_of_resistance_to_nearest_5_percent": 0, "conductivity_mass_300K_in_electron_masses": 0.14, "density_of_states_mass_of_all_valleys_300K_in_electron_masses": 0.14, "effective_density_of_states_300K_1e19_per_cm3": 0.12, "modelled_seebeck_coefficient_at_1e18_per_cm3_300K_microvolt_per_K": -210, "modelled_highest_power_factor_300K_microwatt_per_cm_K2": 5.3, "electronic_permittivity": 6.2, "static_permittivity": 9.3, "highest_phonon_energy_meV": 31}, "measured": ["The measured electron mass is 0.13 mₑ (quoted by Karazhanov et al., arXiv:cond-mat/0608107, 2006).", "The measured static permittivity is 8.8, extrapolated to 0 K, from low-frequency capacitance (Strzalkowski et al., Applied Physics Letters, 1976).", "The measured electronic permittivity is 5.9 (quoted by Riemelmoser et al., Nature Communications, 2026).", "The measured electron mobility is 550 cm²/(V s), at room temperature, on a film (quoted by Woods-Robinson et al., arXiv:1910.08153, 2019).", "A static permittivity can change greatly with temperature where a phonon is soft.", "Defects scatter too, so a real sample's value tends to lie below a perfect crystal's."], "ground_state": {"method": "r²SCAN", "program": "our DFT code", "energy_above_hull_meV_per_atom": 0, "magnetic_order": "none"}, "notes_on_the_results": {"notes": ["The electrons lie in one valley at Γ.", "The permittivities are PBEsol's, with its gap widened by 1.25 eV, as much as HSE06 widens it between PBEsol's edges. 1/ε∞ − 1/ε₀, together with the polar phonons' energy, sets how strongly those of long wavelength scatter. At shorter wavelengths the scattering keeps more of PBEsol's own screening.", "The Seebeck coefficient and the power factor are from a model with these carriers alone, in which the conductivity is a power of the energy, fitted to the Boltzmann equation's solution. The power factor is the highest within the doping that the model covers, at about 2 × 10¹⁸ per cm³. The model leaves out scattering by dopants, screening by their carriers, and phonon drag. In our tests on 19 samples of seven crystals, within the doping that it covers, it gave 0.3 to 1.4 times the measured Seebeck coefficients, and typically 0.8 times. It gave 1.2 to 6 times four measured power factors.", "With PBEsol's own bands (conductivity mass 0.099 mₑ) and electronic permittivity (7.5), the mobility would be about 2.3 times as high. With a third as many wavevectors for the carriers, the mobility is 12% higher, so a finer mesh would probably lower it further.", "PBEsol's direct gap at the edge is only 1.17 eV, so it mixes the valence and conduction states too much, which tends to make the mobility too high."]}, "run_times": {"this_property": ["ABINIT, PBEsol search for band valleys with its ground state (2 atoms): 34 s on 32 vCPUs (Intel Xeon).", "ABINIT, PBEsol DFPT electron–phonon coupling with its ground state and iterative Boltzmann mobilities (2 atoms, 4×4×4 q-mesh, k-meshes up to 136×136×136 near the band edge): 16 min on 32 vCPUs (AMD EPYC)."]}}